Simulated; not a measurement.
{"formula": "Zr9VO20", "space_group": "P1", "property": "electronic permittivity and Born charges", "method": {"name": "HSE06 perturbation theory, with the ions held, on the structure from r²SCAN+U (U = 1 eV on V), in its magnetic order", "program": "dft", "known_error": "In our tests of HSE06 on 15 magnetic insulators, beside four in which it gave no value or didn't finish, the electronic permittivity was typically 6% from the measured one, and no crystal's mean error was much over 10%, except in two compounds of Eu, whose values were 20 and 51% too high."}, "notes": ["The indices and the reflectance, at normal incidence, hold well below the gap and above the vibrations, and the polarisability is by Clausius and Mossotti's relation. A single permittivity is a mean over directions, and the single index and the reflectance follow from the mean electronic permittivity. The principal indices are listed lowest first, and the birefringence is their spread.", "Tensors have x along a and y in the plane of a and b, and a Born tensor is that of the atom at its site's listed position, with a row for each direction of the field. An element's sites are numbered in the structure's order.", "The structure's stability wasn't tested in HSE06.", "The remaining notes are on the crystal's structure and ground state.", "r²SCAN+U can choose the wrong magnetic order, or give one to a crystal that really has none.", "A U can give moments to a compound with one d electron that really has none, as it does the metal SrVO₃, and VO₂, whose ions really pair."], "caution": "The crystal's structure or ground state is in some doubt; see the notes after the results.", "values": {"electronic_permittivity": 4.66, "refractive_index": 2.16, "principal_refractive_indices": [2.099, 2.144, 2.23], "birefringence": 0.132, "reflectance_below_the_gap": 0.135, "electronic_polarisability_Å3_per_formula_unit": 45.7, "electronic_permittivity_tensor": [[4.58, -0.2, 0.17], [-0.2, 4.76, -0.09], [0.17, -0.09, 4.64]], "born_charges_e": [{"site": "Zr1", "mean": 5.34, "tensor": [[5.25, -0.47, 0.07], [-0.3, 5.34, -0.17], [0.28, -0.04, 5.44]]}, {"site": "Zr2", "mean": 5.18, "tensor": [[5.13, -0.12, 0.28], [-0.13, 5.17, -0.11], [0.28, -0.25, 5.23]]}, {"site": "Zr3", "mean": 5.1, "tensor": [[4.93, -0.25, 0.59], [0.05, 5.33, -0.28], [0.31, -0.27, 5.04]]}, {"site": "Zr4", "mean": 5.25, "tensor": [[5.02, -0.17, 0.37], [-0.34, 5.47, -0.08], [0.16, -0.23, 5.26]]}, {"site": "Zr5", "mean": 5.12, "tensor": [[4.94, -0.22, 0.33], [-0.14, 5.27, -0.18], [0.35, -0.13, 5.13]]}, {"site": "Zr6", "mean": 5.11, "tensor": [[5.17, -0.65, 0.58], [-0.37, 5.28, 0.04], [0.36, -0.1, 4.87]]}, {"site": "Zr7", "mean": 5.16, "tensor": [[5.26, -0.25, 0.12], [-0.71, 5.58, -0.04], [0.02, 0.07, 4.65]]}, {"site": "Zr8", "mean": 5.13, "tensor": [[4.65, -0.2, 0.34], [-0.46, 5.5, -0.22], [0.48, -0.08, 5.24]]}, {"site": "Zr9", "mean": 5.11, "tensor": [[5.0, -0.15, 0.3], [-0.11, 5.31, -0.08], [0.6, -0.21, 5.02]]}, {"site": "V", "mean": 5.09, "tensor": [[4.67, -0.51, -0.02], [-0.49, 5.12, -0.02], [0.08, 0.08, 5.47]]}, {"site": "O1", "mean": -2.65, "tensor": [[-2.09, 0.17, 0.72], [0.14, -2.25, -0.74], [0.6, -0.8, -3.61]]}, {"site": "O2", "mean": -2.66, "tensor": [[-2.31, -0.01, 0.26], [-0.05, -2.38, -0.65], [0.19, -0.61, -3.31]]}, {"site": "O3", "mean": -2.57, "tensor": [[-2.45, -0.05, -0.56], [0.05, -3.41, 0.92], [-0.51, 0.95, -1.85]]}, {"site": "O4", "mean": -2.54, "tensor": [[-2.75, 0.21, -0.55], [0.21, -2.87, 0.61], [-0.56, 0.64, -1.99]]}, {"site": "O5", "mean": -2.7, "tensor": [[-2.1, 0.08, 0.2], [0.05, -2.44, -0.98], [0.18, -0.99, -3.57]]}, {"site": "O6", "mean": -2.53, "tensor": [[-2.1, 0.03, 0.27], [-0.05, -2.58, -0.34], [0.23, -0.3, -2.91]]}, {"site": "O7", "mean": -2.51, "tensor": [[-2.61, 0.72, -0.28], [0.81, -2.66, 0.8], [-0.16, 0.8, -2.25]]}, {"site": "O8", "mean": -2.56, "tensor": [[-2.68, 0.2, -0.58], [0.24, -2.91, 0.77], [-0.58, 0.84, -2.1]]}, {"site": "O9", "mean": -2.59, "tensor": [[-2.17, -0.01, 0.25], [-0.02, -2.37, -0.45], [0.24, -0.47, -3.22]]}, {"site": "O10", "mean": -2.63, "tensor": [[-2.11, 0.01, 0.25], [-0.04, -2.51, -0.44], [0.26, -0.59, -3.27]]}, {"site": "O11", "mean": -2.5, "tensor": [[-3.33, 0.31, -0.87], [0.32, -2.56, 0.52], [-0.73, 0.6, -1.62]]}, {"site": "O12", "mean": -2.47, "tensor": [[-2.79, 0.13, -0.61], [0.16, -2.85, 0.68], [-0.65, 0.76, -1.79]]}, {"site": "O13", "mean": -2.54, "tensor": [[-2.23, 0.06, 0.34], [0.03, -2.43, -0.62], [0.3, -0.65, -2.97]]}, {"site": "O14", "mean": -2.61, "tensor": [[-2.43, 0.03, 0.11], [0.03, -2.23, -0.52], [0.15, -0.62, -3.17]]}, {"site": "O15", "mean": -2.54, "tensor": [[-2.75, 0.22, -0.48], [0.32, -2.93, 0.66], [-0.49, 0.67, -1.94]]}, {"site": "O16", "mean": -2.61, "tensor": [[-2.92, 0.27, -0.76], [0.26, -3.07, 0.69], [-0.53, 0.7, -1.84]]}, {"site": "O17", "mean": -2.62, "tensor": [[-2.24, 0.01, 0.26], [-0.05, -2.38, -0.48], [0.18, -0.56, -3.24]]}, {"site": "O18", "mean": -2.57, "tensor": [[-2.3, 0.13, 0.3], [0.14, -2.47, -0.58], [0.18, -0.59, -2.94]]}, {"site": "O19", "mean": -2.58, "tensor": [[-2.91, 0.35, -0.64], [0.27, -3.0, 0.62], [-0.53, 0.63, -1.82]]}, {"site": "O20", "mean": -2.61, "tensor": [[-2.77, 0.13, -0.6], [0.18, -3.1, 0.68], [-0.7, 0.74, -1.94]]}]}, "structure": {"cell": {"a": 6.427, "b": 6.939, "c": 8.3, "alpha": 80.92, "beta": 84.92, "gamma": 72.43}, "sites": [["Zr", "1a", 0, 0, 0], ["Zr", "1a", 0.0318, 0.4813, 0.9491], ["Zr", "1a", 0.2327, 0.2732, 0.5598], ["Zr", "1a", 0.3909, 0.594, 0.2152], ["Zr", "1a", 0.4432, 0.0791, 0.1481], ["Zr", "1a", 0.5786, 0.4105, 0.8057], ["Zr", "1a", 0.616, 0.8955, 0.7501], ["Zr", "1a", 0.7966, 0.1853, 0.4125], ["Zr", "1a", 0.8362, 0.6796, 0.3468], ["V", "1a", 0.1647, 0.7742, 0.6116], ["O", "1a", 0.0112, 0.8168, 0.8068], ["O", "1a", 0.0296, 0.6595, 0.1347], ["O", "1a", 0.1173, 0.0344, 0.4837], ["O", "1a", 0.1146, 0.2124, 0.1082], ["O", "1a", 0.1905, 0.6266, 0.431], ["O", "1a", 0.2198, 0.4663, 0.7364], ["O", "1a", 0.3006, 0.051, 0.7471], ["O", "1a", 0.3212, 0.8562, 0.054], ["O", "1a", 0.4003, 0.4161, 0.0213], ["O", "1a", 0.42, 0.2582, 0.34], ["O", "1a", 0.4631, 0.692, 0.6561], ["O", "1a", 0.5148, 0.8125, 0.3076], ["O", "1a", 0.596, 0.2236, 0.6202], ["O", "1a", 0.6412, 0.0562, 0.9395], ["O", "1a", 0.7165, 0.4556, 0.2483], ["O", "1a", 0.7084, 0.6231, 0.8981], ["O", "1a", 0.8078, 0.0145, 0.2203], ["O", "1a", 0.8095, 0.8597, 0.5361], ["O", "1a", 0.9042, 0.2719, 0.8514], ["O", "1a", 0.9103, 0.41, 0.5064]], "relaxed_in": "r²SCAN+U (U = 1 eV on V)", "starting_structure": "a calculated one from the Alexandria database"}, "ground_state": {"method": "r²SCAN+U", "program": "dft", "energy_above_hull_meV_per_atom": 49, "magnetic_order": "ferromagnetic", "kind_of_order_is_decided_in_this_method": false}, "notes_on_the_results": {"notes": ["The remaining notes are on the crystal's structure and ground state.", "The magnetic order is undecided, since the lowest states are too close to rank with confidence."]}, "run_times": {"this_property": ["HSE06 single point (30 atoms, 18 k-points, spin-polarised): 12 min on 16 vCPUs (AMD EPYC).", "HSE06 DFPT permittivity and Born charges with their ground state (30 atoms, 18 k-points, further k-points of its own for the field's response, spin-polarised): 9.4 min on 32 vCPUs (AMD EPYC).", "Together these used 8.2 vCPU-hours."]}}